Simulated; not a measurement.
{"formula": "AgZn3(CO3)4", "space_group": "C2", "property": "refractive index and optical absorption", "method": {"name": "r²SCAN by independent particles, moved to HSE06's gap, without excitons, local fields, phonons or spin–orbit coupling", "program": "dft", "known_error": "We have no test on magnets, and in our tests on 54 other crystals with direct gaps over 1.2 eV, it missed the refractive index measured below the gap by 3% on average."}, "notes": ["The onsets share the error of HSE06's gap. We have no test on such magnets, and in our tests on 44 magnetic insulators of 3d metals HSE06 missed the measured gap by 0.7 eV on average.", "The remaining notes are on the crystal's structure and ground state.", "r²SCAN can choose the wrong magnetic order, or give one to a crystal that really has none."], "caution": "Some of these results are doubtful; see the notes after them.", "values": {"refractive_index_at_long_wavelengths": 2.18, "electronic_permittivity": 4.77, "refractive_index_at_589_nm": 1.52, "refractive_index_at_589_nm_by_polarisation": {"at 47° from a": 1.36, "at 26° from c": 1.59, "along b": 1.59}, "birefringence_at_long_wavelengths": 0.582, "birefringence_at_589_nm": 0.229, "abbe_number": null, "onset_of_direct_absorption_at_1_per_μm_eV": 1.29, "onset_above_band_gap_eV": 0.01, "onset_of_direct_absorption_at_10_per_μm_eV": 1.34, "direct_absorption_at_589_nm_per_μm": 9.5, "efficiency_of_an_ideal_solar_cell_0.5_μm_thick_by_direct_absorption_percent": 32.7}, "structure": {"cell": {"a": 7.544, "b": 9.538, "c": 6.074, "beta": 111.56}, "sites": [["Ag", "2a", 0, 0, 0], ["Zn", "2a", 0, 0.4287, 0], ["Zn", "4c", 0.2295, 0.737, 0.5351], ["C", "2b", 0, 0.0052, 0.5], ["C", "2b", 0, 0.4671, 0.5], ["C", "4c", 0.2295, 0.6998, 0.0417], ["O", "2b", 0, 0.6017, 0.5], ["O", "2b", 0, 0.8721, 0.5], ["O", "4c", 0.0673, 0.3997, 0.3649], ["O", "4c", 0.0803, 0.0729, 0.3785], ["O", "4c", 0.1774, 0.766, 0.1881], ["O", "4c", 0.2035, 0.265, 0.0952], ["O", "4c", 0.2189, 0.5636, 0.0276]], "relaxed_in": "r²SCAN", "starting_structure": "a calculated one from the Alexandria database"}, "ground_state": {"method": "r²SCAN", "program": "dft", "energy_above_hull_meV_per_atom": 35, "magnetic_order": "antiferromagnetic", "kind_of_order_is_decided_in_this_method": false}, "notes_on_the_results": {"notes": ["Every transition is moved up by 0.94 eV, which makes the least direct gap 1.29 eV, as in HSE06. That is also its band gap, to within 0.02 eV.", "The transition across r²SCAN's least direct gap is forbidden or nearly so: its Kane energy 2|p|²/m is under 0.01 eV. No transition at that point up to 3.0 eV higher has a mean Kane energy of 1 eV. But absorption is strong just above that gap, so the transition across the least direct gap doesn't describe the edge.", "The polarisations' onsets lie close together: their spread, from where one reaches 1 per μm to where all do, is 0.04 eV.", "Up to 8 eV, the mean ε₂, smoothed, has peaks of 6.1 at 1.5 eV and 1.4 at 2.8 eV.", "Light of 589 nm lies above the direct gap, so the index there is the real part of a complex one, which we haven't tested and which can change fast with the wavelength. The mean index doesn't rise from 656 nm to 486, where it is 1.76 and 1.63, so it has no Abbe number.", "Sunlight (AM1.5G) offers 36.4 mA/cm² above the band gap of 1.28 eV, of which a film 500 nm thick on a mirror, with no reflection at its front, absorbs 36.1. With only the radiative loss of a perfect absorber with that gap, a film's efficiency would be 32.7%. That is as uncertain as the absorption near the edge.", "The shift exceeds the gap that it corrects, so the strength of the absorption near the edge is uncertain. Where that absorption is strong, the index is uncertain too, even at long wavelengths. In a magnet one shift for all transitions is crude, and those within an ion's own shell, which colour many such crystals, are missing. Local fields, which are strong in a molecule or a molecular ion, would lower the index most along its bonds, and can halve the birefringence, though they hardly changed a carbonate's.", "The remaining notes are on the crystal's structure and ground state.", "The crystal's relaxation began in space group R32 with 20 atoms in the primitive cell, and didn't keep that symmetry.", "The magnetic order is undecided, since the states that were compared may fill their orbitals differently.", "Against the structure on which the magnetic orders were first compared, the lowest one's relaxation shifts atoms by up to 0.25 Å.", "Without a U, the gap in r²SCAN of a compound with moments on an open d shell can be several times too narrow."]}, "run_times": {"this_property": ["HSE06 single point with band energies (40 atoms, 18 k-points, bands at 7 k-points, spin-polarised): 4.5 min on 16 vCPUs (AMD EPYC).", "r²SCAN single point with independent-particle optics, 2 runs (40 atoms, 108 k-points, spin-polarised): 2.1 min (1 k-point for the optics, 45 empty bands) and 32 min (98 empty bands) on 16 vCPUs (AMD EPYC).", "Together these used 10 vCPU-hours."]}}